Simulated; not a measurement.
{"formula": "Na2B4O7", "space_group": "P-1", "property": "relaxed structure and ground state", "method": {"name": "r²SCAN+D4", "program": "dft", "in_general": "The crystal is relaxed with density functional theory in a plane-wave PAW code, using r²SCAN+D4, with spin. That is r²SCAN, a meta-GGA functional, with the D4 correction for dispersion forces. DFT starts from a learned potential's guess (PET-MAD or PET-OMat) where that lies near the starting structure, and from the starting structure too where the guess goes far. A few collinear magnetic orders are tried wherever a moment survives, and the relaxation keeps the starting symmetry unless such an order lowers it. All this is at 0 K, for perfectly ordered crystals, without zero-point energy, spin–orbit coupling or a Hubbard U. D4 adds an attraction between pairs of atoms, whose strength goes by their elements, their numbers of neighbours and their estimated charges, and a term for triples. For many elements the pairs' strength can change abruptly with the number of neighbours, which put steps of up to 40 meV per atom in the energies of their measured crystals as we scaled the cells. Such steps turned up with Be, Na, Mg, K, Ca, Cr, Mn, Fe, Co, Ni, Rb, Sr, Tc, Ru, Pd, In, Sn, Cs, Ba, Eu, Re, Os, Tl and Pb, though seldom with some of them. Smaller ones, of up to about 7 meV per atom, also turned up with some of the other elements, most often Mo and W."}, "notes": ["The dispersion term of r²SCAN+D4 can change abruptly with an atom's number of neighbours. As we scaled measured crystals' cells, this put steps of up to 18 meV per atom in the energies of some with Na. We didn't check this crystal or its elements' references for such a step. One could make its cell and energy wrong."], "structure": {"cell": {"a": 6.488, "b": 8.557, "c": 10.405, "alpha": 93.3, "beta": 94.87, "gamma": 90.5}, "sites": [["Na", "2i", 0.0315, 0.0381, 0.2669], ["Na", "2i", 0.054, 0.5804, 0.644], ["Na", "2i", 0.3239, 0.1593, 0.4823], ["Na", "2i", 0.3906, 0.3752, 0.8854], ["B", "2i", 0.1121, 0.3234, 0.077], ["B", "2i", 0.1541, 0.7363, 0.0926], ["B", "2i", 0.1737, 0.7792, 0.4779], ["B", "2i", 0.2478, 0.7417, 0.8687], ["B", "2i", 0.3465, 0.5534, 0.3714], ["B", "2i", 0.3843, 0.812, 0.3012], ["B", "2i", 0.4314, 0.3213, 0.2308], ["B", "2i", 0.4478, 0.9511, 0.7828], ["O", "2i", 0.0269, 0.8225, 0.55], ["O", "2i", 0.023, 0.7105, 0.8361], ["O", "2i", 0.0509, 0.3089, 0.9452], ["O", "2i", 0.19, 0.7992, 0.215], ["O", "2i", 0.1968, 0.6126, 0.4483], ["O", "2i", 0.2825, 0.9067, 0.8449], ["O", "2i", 0.3011, 0.7187, 0.0081], ["O", "2i", 0.3096, 0.3688, 0.1116], ["O", "2i", 0.3179, 0.8759, 0.4265], ["O", "2i", 0.3519, 0.3964, 0.3489], ["O", "2i", 0.3562, 0.6383, 0.784], ["O", "2i", 0.3995, 0.1513, 0.2474], ["O", "2i", 0.4505, 0.1013, 0.7453], ["O", "2i", 0.4706, 0.6543, 0.3164]], "relaxed_in": "r²SCAN+D4", "starting_structure": "a measured one from the Crystallography Open Database", "before_relaxation": {"space_group": "P-1", "cell": {"a": 6.549, "b": 8.626, "c": 10.491, "alpha": 93.25, "beta": 94.87, "gamma": 90.84}, "sites": [["Na", "2i", 0.0229, 0.0362, 0.2725], ["Na", "2i", 0.0608, 0.5781, 0.6437], ["Na", "2i", 0.3247, 0.1606, 0.4823], ["Na", "2i", 0.3898, 0.367, 0.8875], ["B", "2i", 0.1079, 0.3192, 0.0778], ["B", "2i", 0.1555, 0.7444, 0.0909], ["B", "2i", 0.1715, 0.7778, 0.4741], ["B", "2i", 0.2507, 0.7399, 0.8685], ["B", "2i", 0.3445, 0.556, 0.3666], ["B", "2i", 0.3817, 0.8155, 0.2994], ["B", "2i", 0.4291, 0.3227, 0.2288], ["B", "2i", 0.4489, 0.9466, 0.7797], ["O", "2i", 0.0253, 0.8189, 0.5449], ["O", "2i", 0.0281, 0.7053, 0.8351], ["O", "2i", 0.049, 0.2966, 0.9473], ["O", "2i", 0.1913, 0.8067, 0.2124], ["O", "2i", 0.1965, 0.6127, 0.4443], ["O", "2i", 0.284, 0.9026, 0.8408], ["O", "2i", 0.3016, 0.7226, 0.008], ["O", "2i", 0.3049, 0.3636, 0.1101], ["O", "2i", 0.3144, 0.8756, 0.4243], ["O", "2i", 0.3513, 0.4007, 0.345], ["O", "2i", 0.3607, 0.6348, 0.7879], ["O", "2i", 0.4005, 0.1544, 0.2497], ["O", "2i", 0.4516, 0.096, 0.7425], ["O", "2i", 0.4653, 0.6584, 0.3116]]}}, "values": {"volume_Å3_per_atom": 11.05, "density_g_per_cm3": 2.33, "formation_energy_eV_per_atom": -2.539, "band_gap_eV": 5.28, "least_direct_gap_eV": 5.33, "magnetic_order": "none"}, "measured": ["Measured at 298 K: a = 6.549 Å, b = 8.626 Å, c = 10.491 Å, α = 93.25°, β = 94.87° and γ = 90.84° (Nishiyasu and Kyono, Journal of Mineralogical and Petrological Sciences, 2023; COD 1570775). The relaxed volume is 2.5% smaller. In the measured cell, the relaxed fractional coordinates put every atom within 0.11 Å of its measured place."], "notes_on_the_results": {"notes": ["Relaxed Na₂B₄O₇: space group P-1, 52 atoms in the primitive cell, 11.05 Å³ per atom, 2.33 g/cm³", "Neighbours: Na1 has 6 O at 2.25 to 2.81 Å [1 more O at 3.33 Å]. Na2 has 6 O at 2.26 to 2.65 Å. Na3 and Na4 have 7 O at 2.28 to 2.91 Å [more O from 3.21 Å]. B1, B2, B3, B5 and B8 have 3 O at 1.31 to 1.45 Å. B4, B6 and B7 have 4 O at 1.43 to 1.49 Å. O1 has 1 B at 1.31 Å and 3 Na (1 at 2.25, 1 at 2.28 and 1 at 2.34 Å). O2, O5 and O11 have 2 B at 1.35 to 1.49 Å (117 to 124° apart) and 2 Na at 2.26 to 2.54 Å. O3, O4, O6 and O7 have 2 B at 1.35 to 1.49 Å (118 to 130° apart) and 1 Na at 2.33 to 2.41 Å. O8 and O14 have 2 B at 1.35 to 1.49 Å (115 to 124° apart) and 2 Na (1 at 2.36 to 2.46 and 1 at 2.79 to 2.91 Å). O9 has 2 B at 1.40 and 1.48 Å (113° apart) and 3 Na (2 at 2.46 and 1 at 2.81 Å). O10, O12 and O13 have 2 B at 1.35 to 1.49 Å (119 to 129° apart) and 2 Na at 2.53 to 2.86 Å. The shortest Na–B distance is 2.65 Å and Na–Na 2.94 Å.", "Formation energy: −2.539 eV per atom, from bcc Na (space group Im-3m), α-rhombohedral B (space group R-3m) and O₂ molecules.", "Magnetism: no moments survive from a start with parallel spins.", "Band gap (r²SCAN+D4): 5.28 eV, indirect, from the zone-boundary point k = (0, 0.5, −0.5) to Γ. The least direct gap is 5.33 eV, at Γ. Here k is in the reciprocal axes of the conventional cell."]}, "run_times": {"this_calculation": ["The learned potential PET-MAD, first guess at the structure, which DFT may not use (52 atoms): 20 s on 4 vCPUs (Intel Xeon).", "r²SCAN+D4 single point, 2 runs (52 atoms): 14 s (18 k-points, spin-polarised) and 35 s (72 k-points) on 16 vCPUs.", "r²SCAN+D4 relaxation (52 atoms, 18 k-points, 7 steps): 57 s on 16 vCPUs (AMD EPYC).", "r²SCAN+D4 single point with band energies, 2 runs (52 atoms, 18 k-points): 16 s (bands at 72 k-points) and 23 s (bands at 37 k-points) on 16 vCPUs.", "Together these used 40 vCPU-minutes."]}}